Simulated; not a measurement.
{"formula": "Rb3Co(CN)6", "space_group": "P2_1/c", "property": "Bader charges", "method": {"name": "r²SCAN, with Bader's analysis of the density", "program": "our DFT code", "known_error": "In our tests on over 100 crystals, our DFT code's and VASP's mean charges of an element differed by 0.01 e in the median, and by about 0.3 e at most, in perchlorates, where our DFT code's match a calculation with all the electrons."}, "notes": ["A Bader charge is not an oxidation state: in a salt it's usually smaller, and in an alloy it also counts how the atoms share the space.", "Our own script averages the atoms' charges, and gives any maximum of the density on a bond between two like atoms of a non-metal or metalloid to those atoms.", "The remaining notes are on the crystal's structure and ground state.", "The gap in r²SCAN is typically 20 to 30% too narrow, by our tests.", "r²SCAN puts the magnetic metals Cr, Fe and Co too low in energy beside many of their compounds, so this crystal's energy above the hull may be too high."], "values": {"mean_charges_e": {"Rb": 0.9, "Co": 1.01, "C": 0.86, "N": -1.48}, "mean_basin_volumes_Å3": {"Rb": 28.7, "Co": 7.8, "C": 10.8, "N": 24.6}}, "structure": {"cell": {"a": 7.242, "b": 10.615, "c": 8.688, "beta": 108.04}, "sites": [["Rb", "2a", 0, 0, 0], ["Rb", "4e", 0.4986, 0.2281, 0.1269], ["Co", "2c", 0, 0, 0.5], ["C", "4e", 0.1163, 0.6592, 0.0228], ["C", "4e", 0.1738, 0.0556, 0.3925], ["C", "4e", 0.181, 0.0463, 0.6983], ["N", "4e", 0.1952, 0.7439, 0.5406], ["N", "4e", 0.2811, 0.0895, 0.3254], ["N", "4e", 0.2936, 0.0731, 0.8219]], "relaxed_in": "r²SCAN", "starting_structure": "a calculated one from the Materials Cloud three-dimensional crystals database, as copied in the data set Massive Atomic Diversity"}, "ground_state": {"method": "r²SCAN", "program": "our DFT code", "energy_above_hull_meV_per_atom": 38, "magnetic_order": "none"}, "notes_on_the_results": {"notes": ["The basins leave out 4% of the cell, where the density is under 0.001 electrons per bohr³."]}, "run_times": {"this_property": ["Our DFT code, r²SCAN single point with Bader charges (32 atoms, 60 k-points): 23 s on 16 vCPUs (AMD EPYC)."]}}